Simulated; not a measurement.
{"formula": "Ca3ZnO4", "space_group": "Pmn2_1", "property": "elastic stiffness", "method": {"name": "r²SCAN, from the stresses under strains of about 1% with the atoms relaxed, at 0 K", "program": "dft", "known_error": "In our tests of r²SCAN on semiconductors and insulators without moments, the bulk modulus was typically 6% from the measured one (167 crystals), and the shear modulus 4%, mostly too high (57)."}, "notes": ["The constants are the independent ones, in Voigt's notation, with x along a and y in the plane of a and b.", "The first three moduli are a polycrystal's, as Hill's means of Reuss's and Voigt's bounds, and they give the sound speeds and the Debye temperature. The hydrostatic bulk modulus is a single crystal's, in the limit of zero pressure. The minimum conductivity is Cahill's estimate of what vibrations alone would carry in the same solid fully disordered, at high temperature, and isn't the crystal's.", "An elastically stable crystal can still have unstable vibrations.", "The remaining notes are on the crystal's structure and ground state.", "The gap in r²SCAN is typically 20 to 30% too narrow, by our tests."], "caution": "Some of these results are doubtful; see the notes after them.", "values": {"bulk_modulus_GPa": 95.4, "shear_modulus_GPa": 30.9, "young_modulus_GPa": 83.5, "poisson_ratio": 0.35, "elastically_stable": true, "elastic_constants_GPa": {"C11": 137, "C12": 108, "C13": 57.8, "C22": 136, "C23": 58.1, "C33": 144, "C44": 57.0, "C55": 57.8, "C66": 11.5}, "density_g_per_cm3": 3.43, "hydrostatic_bulk_modulus_GPa": 94.7, "bulk_modulus_bounds_GPa": [94.7, 96.0], "shear_modulus_bounds_GPa": [23.6, 38.1], "universal_anisotropy_index": 3.1, "bulk_over_shear_modulus": 3.09, "young_moduli_along_x_y_z_GPa": [50.1, 49.6, 117], "linear_compressibilities_along_x_y_z_per_TPa": [3.01, 3.06, 4.5], "longitudinal_sound_speed_km_per_s": 6.31, "transverse_sound_speed_km_per_s": 3.0, "mean_sound_speed_km_per_s": 3.37, "debye_temperature_K": 406, "minimum_lattice_thermal_conductivity_W_per_m_K": 1.1}, "structure": {"cell": {"a": 7.629, "b": 6.614, "c": 4.788}, "sites": [["Ca", "2a", 0, 0.145, 0], ["Ca", "4b", 0.2483, 0.3285, 0.5002], ["Zn", "2a", 0, 0.8238, 0.4704], ["O", "2a", 0, 0.1318, 0.5076], ["O", "2a", 0, 0.819, 0.0384], ["O", "4b", 0.2354, 0.6782, 0.5083]], "relaxed_in": "r²SCAN", "starting_structure": "a calculated one from the Alexandria database"}, "ground_state": {"method": "r²SCAN", "program": "dft", "energy_above_hull_meV_per_atom": 122, "magnetic_order": "none"}, "notes_on_the_results": {"notes": ["The crystal is so anisotropic that its polycrystal's shear modulus, and what follows from that, is only a rough guide.", "The remaining notes are on the crystal's structure and ground state.", "Another structure of this formula, one built by analogy with a form of Ca₃CdO₄, in space group Cmmm, lies 36 meV per atom below the crystal."]}, "run_times": {"this_property": ["r²SCAN relaxation in a fixed cell for the elastic constants, 7 runs (16 atoms, 72 k-points): from 8 s (1 step) to 20 s (4 steps) on 16 vCPUs (AMD EPYC), summing to 1.8 min."]}}